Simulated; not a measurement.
{"formula": "CsMgPdCl6", "space_group": "C2", "property": "effective masses", "method": {"name": "r²SCAN+rVV10 without spin–orbit coupling or phonons, as the bare bands' conductivity masses, averaged over each edge's carriers at 300 K", "program": "The DFT code and BoltzTraP2 26.3.1"}, "notes": ["A carrier's mass is the harmonic mean over directions.", "The distance to the next band is the least at one k-point, among the states within 0.1 eV of the edge.", "A density-of-states mass is that of one band with both spins which would hold as many carriers.", "The moments are held in their order, which a real crystal may have lost at 300 K. Another order, even of nearly the same energy, can halve or double a heavy mass.", "Coordinates of k are in the reciprocal axes of the conventional cell.", "The remaining notes are on the crystal's structure and ground state.", "Without a U, the gap in r²SCAN+rVV10 of a compound with moments on an open d shell can be several times too narrow.", "r²SCAN+rVV10 can choose the wrong magnetic order, or give one to a crystal that really has none."], "caution": "Some of these results are doubtful; see the notes after them.", "values": {"electron_mass_mₑ": 7.9, "electron_masses_by_direction_mₑ": {"along b": 5.5, "at 2° from [101]": 5.7, "at 13° from [10−1]": 46}, "electron_density_of_states_mass_mₑ": 6.2, "effective_density_of_conduction_states_at_300_K_per_cm3": 3.8e+20, "conduction_bottom_at": "near k = (0.04, 0.59, 0.5)", "distance_to_the_next_conduction_band_of_its_spin_eV": 4.15, "distance_to_the_conduction_bottom_of_the_other_spin_eV": 0.18, "hole_mass_mₑ": 12, "hole_masses_by_direction_mₑ": {"at 4° from a": 6.2, "along b": 18, "at 4° from the normal to the ab plane": 39}, "hole_density_of_states_mass_mₑ": 6.0, "effective_density_of_valence_states_at_300_K_per_cm3": 3.7e+20, "valence_top_at": "Γ", "distance_to_the_next_valence_band_of_its_spin_eV": 1.01, "distance_to_the_valence_top_of_the_other_spin_eV": 0.98}, "structure": {"cell": {"a": 6.449, "b": 10.669, "c": 7.86, "beta": 92.43}, "sites": [["Cs", "2a", 0, 0, 0], ["Mg", "2b", 0, 0.6646, 0.5], ["Pd", "2b", 0, 0.3224, 0.5], ["Cl", "4c", 0.1412, 0.4817, 0.6716], ["Cl", "4c", 0.1761, 0.171, 0.6682], ["Cl", "4c", 0.1875, 0.806, 0.6946]], "relaxed_in": "r²SCAN+rVV10", "starting_structure": "a calculated one from the Alexandria database"}, "ground_state": {"method": "r²SCAN+rVV10", "program": "dft", "energy_above_hull_meV_per_atom": 77, "magnetic_order": "ferromagnetic", "kind_of_order_is_decided_in_this_method": false}, "notes_on_the_results": {"notes": ["The gap of these bands, 0.77 eV, is well under HSE06's, 1.84, so their edges may be other states than the real ones, or have other shapes.", "The remaining notes are on the crystal's structure and ground state.", "The magnetic order is undecided, since the lowest states are too close to rank with confidence."], "on_the_method": {"known_error": "We have no test on magnets or on bands as narrow as its electrons' and holes', whose masses depend strongly on the functional, and whose real carriers often hop as small polarons."}}, "run_times": {"this_property": ["r²SCAN+rVV10 single point with band energies, 5 runs (9 atoms, 144 k-points, spin-polarised): from 16 s (bands at 291 k-points) to 69 s (bands at 320 k-points) on 16 vCPUs, summing to 3.1 min.", "BoltzTraP2, band interpolation and Boltzmann transport (9 atoms, 4 bands, 314 irreducible k-points): 6 s on 4 vCPUs (AMD EPYC).", "Together these used 50 vCPU-minutes."]}}